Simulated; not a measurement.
{"step": "Al(N(CH3)2)Cl* → Al(N(CH3)2)* + Cl*", "face": "γ-TiAl(110)", "about": "Part of a network of reactions for the thermal atomic layer deposition of TiAl on itself. The slab was cut from the crystal at rev-vdW-DF2's lattice (a = 2.808, c = 4.064 Å), and is 8.4 Å thick, with its lowest 57% of atoms held and Al outermost. Its indices are those of the usual four-atom cell, whose a is √2 times that one. In rev-vdW-DF2 it had the lowest surface energy, by only 1 to 3%, of 8 endings of 5 low-index faces that aren't polar, each in its smallest cell, at chemical potentials midway between those of the film's equilibria with its two neighbouring solids. In rev-vdW-DF2's tests of this slab with Cl, CO and an adatom, a finer k-mesh than the energies' moved an energy of adsorption by up to 0.02 eV (1.3%), a wider cell (where the site was the same) by 0.02 eV (1.4%), and more held layers by 0.09 eV (6.0%), where the percentages are of those energies' mean size. The film is taken to be this form of the crystal, though it may grow in another, or be amorphous. The clean slab has no moment in rev-vdW-DF2, but r²SCAN+rVV10 has a magnetic state that is 5 meV an atom lower, which isn't used.", "method": "Plane-wave PAW DFT in our DFT code. rev-vdW-DF2 made the structures and vibrations, from starts that learned potentials proposed, and r²SCAN+rVV10, optB88-vdW and RPBE are single points on those structures. optB88-vdW is close kin to rev-vdW-DF2, so their agreement shows little, and RPBE has no dispersion, so it binds large fragments too weakly. A star marks what is adsorbed. Each fragment is alone in its cell on a clean face, where a film that grows is crowded and rough. Energies are electronic, with no zero-point energy unless they say so. The slab is Al48Ti36, with its lowest 48 atoms held, in a cell of 1.37 nm² by 27.5 Å, with a dipole correction. Its k-mesh is 2×2 shifted for structures and 3×3 for energies, which are extrapolated from a Gaussian smearing of 0.2 eV. Each energy had a search for lower electronic states. rev-vdW-DF2's also tested for a magnet, and the other methods have spin only where it found one. Wavenumbers are with the slab held still, so by the reduced mass the stretch of a bond to one of its atoms is too low, by up to about half where that atom is much the lighter. Reactants and products are each at their lowest found, and apart, from runs that aren't among those timed here. Atoms count as bonded within 1.22 times the sum of their covalent radii plus 0.1 Å, and hollows of different stacking aren't told apart.", "search": "The learned potential PET-MAD began 18 scans and 40 guesses with the bonds half made, and refined the lowest, which it also tried at 24 other places. Another learned potential climbed from 32 copies of the lowest tops. DFT tried 4 of the lowest paths, and a lower one may exist. Moves between sites and conformers are taken to be faster than the step. One calculator jumped between all these structures, which is the likely cause of any warning on its trajectory's energy.", "known_errors": ["Against 15 barriers of small molecules on Ru, Rh, Ir and NiAl, derived from measurements (three are those of functionals that match molecular beams, one of them RPBE), the mean absolute error was 0.41 eV (46% of the mean size) in rev-vdW-DF2, 0.50 (55%) in r²SCAN+rVV10, 0.35 (39%) in optB88-vdW and 0.16 (18%) in RPBE. On average rev-vdW-DF2 put the 7 from the gas 0.56 eV (77%) too low, the 5 splittings on the surface 0.29 eV (31%) too low and the 3 recombinations 0.28 eV (22%) too high. In rev-vdW-DF2, 29 differences between them of over 0.2 eV (0.87 on average) were 58% off, and 86% had the right sign. So rev-vdW-DF2 missed our pass mark (0.2 eV and 25%, with differences under 50% off and 85% right in sign). RPBE met it. Trends between faces are barely tested. No measured case had a halogen, a precursor or a large ligand, or was on Mo or a silicide.", "In all 26 whole reactions that were checked against tabulated enthalpies (of metal halides, carbonyls and RuO₄), all four methods put the way from the gaseous precursor to the film too far uphill, by a mean 1.6 to 1.9 eV a molecule (47% to 57% of the mean size). Their spread doesn't show this error, and how it's shared among the steps is unknown.", "A random 162 steps were searched again on PET-MAD alone, about three times as hard and from another seed. In rev-vdW-DF2 its top was over 0.1 eV lower (about 14% of a typical barrier) in 24, and that much higher in 11. Only 10 of the lower ones were converged saddles that lead to the products, and those were at most 0.5 eV lower.", "As a test of the program alone, VASP made r²SCAN+rVV10 single points on the same structures for 1099 steps of smaller fragments without spin. Its barriers differed from our DFT code's by a mean 0.004 eV (0.6% of their mean size), and by at most 0.03."], "outcome": "The top is a saddle that was converged on DFT's forces, with a negative curvature along its mode. DFT relaxations from its two sides gave the structures before and after it. Those could stop at 0.05 eV/Å, so either may be a shelf and no true minimum.", "top_above_the_reactants_eV": {"rev-vdW-DF2": 0.81, "r²SCAN+rVV10": 0.94, "optB88-vdW": 0.83, "RPBE": 0.82, "range": "0.13 eV, 15% of their mean size (0.13 eV without RPBE)"}, "reaction_energy_eV": {"rev-vdW-DF2": 0.81, "r²SCAN+rVV10": 0.92, "optB88-vdW": 0.84, "RPBE": 0.84, "range": "0.11 eV, 13% of their mean size (0.11 eV without RPBE)", "signs": "agree"}, "rates": {"about": "By transition-state theory, at kT/h over the highest in free energy of the top and the two sides, with no tunnelling, diffusion or count of equivalent paths. Where two fragments meet, a constant is per site, and is to be multiplied by both coverages. The adsorbate's atoms vibrate harmonically on a rigid slab, with imaginary modes and those under 50 cm⁻¹ raised to that, which understates the entropy of what is loosely bound.", "°C": [200, 300, 400], "forward": {"rev-vdW-DF2_zero_point_change_to_the_top_eV": -0.02, "rev-vdW-DF2_prefactor_over_the_top_at_300_°C_per_s": "3.3e+12", "log10_rate_constant_per_s": {"rev-vdW-DF2": [4.1, 5.6, 6.6], "r²SCAN+rVV10": [2.7, 4.4, 5.7], "optB88-vdW": [3.9, 5.4, 6.5], "RPBE": [3.9, 5.5, 6.5], "range": [1.4, 1.2, 0.9], "range_without_RPBE": [1.4, 1.2, 0.9]}}, "backward": {"rev-vdW-DF2_zero_point_change_to_the_top_eV": -0.01, "rev-vdW-DF2_prefactor_over_the_top_at_300_°C_per_s": "3.3e+12", "log10_rate_constant_per_s": {"rev-vdW-DF2": [12.6, 12.6, 12.6], "r²SCAN+rVV10": [12.4, 12.4, 12.5], "optB88-vdW": [12.7, 12.7, 12.7], "RPBE": [12.7, 12.7, 12.7], "range": [0.3, 0.3, 0.2], "range_without_RPBE": [0.3, 0.3, 0.2]}}}, "in_rev-vdW-DF2": {"apart": {"Al(N(CH3)2)Cl*": "Al to 4 Al and 1 Ti; N to 1 Al", "Al(N(CH3)2)*": "Al to 4 Al and 1 Ti; N to 1 Al", "Cl*": "Cl to 2 Al"}, "along_the_path": {"before": {"eV_against_the_top_on_the_structures_mesh": -0.8, "parting_Al1–Cl11_Å": 2.17, "bonded": "Al to 4 Al and 1 Ti; N to 1 Al"}, "top": {"eV_against_the_top_on_the_structures_mesh": 0.0, "parting_Al1–Cl11_Å": 3.62, "bonded": "Al to 4 Al and 2 Ti; N to 1 Al; Cl to 1 Al"}, "after": {"eV_against_the_top_on_the_structures_mesh": -0.04, "parting_Al1–Cl11_Å": 3.95, "bonded": "Al to 4 Al and 2 Ti; N to 1 Al; Cl to 2 Al"}}, "at_the_top": {"bonds_to_the_slab_Å": {"Al1–Ti(s)": [2.52, 3.24], "Al1–Al(s)": [2.59, 2.62, 2.99, 3.03], "N6–Al(s)": [2.15], "Cl11–Al(s)": [2.29]}, "own_bonds_Å": {"Al1–N6": 1.93, "C2–N6": 1.48, "N6–C7": 1.48}, "bader_charge_e": -1.54, "bader_charges_e": {"Al1": 0.19, "C2": 0.3, "N6": -1.5, "C7": 0.29, "Cl11": -0.85}, "work_function_eV": {"clean": 4.29, "with_it": 3.99}, "d_band_centre_of_the_bonded_atoms_when_clean_eV": 1.13, "largest_move_of_a_slab_atom_Å": 0.29, "wavenumbers_cm-1": "58i 57 77 90 101 165 187 216 230 244 261 273 340 391 536 891 1020 1074 1097 1131 1207 1384 1410 1414 1435 1438 1453 2895 2896 2953 2962 2969 2991", "structure_Å": "Al1 0.00 0.00 1.08; C2 2.22 0.26 3.02; H3 2.41 1.21 2.50; H4 3.19 -0.19 3.28; H5 1.67 0.48 3.96; N6 1.44 -0.67 2.17; C7 1.20 -1.92 2.91; H8 2.15 -2.44 3.12; H9 0.57 -2.60 2.31; H10 0.69 -1.72 3.86; Cl11 -1.91 2.87 2.18; Ti(s) 0.05 -2.24 -1.26; Ti(s) 0.06 0.52 -1.39; Al(s) 2.25 -0.92 0.19; Al(s) -2.23 -0.92 0.06; Al(s) 2.05 1.92 -0.07; Al(s) -2.14 1.86 0.14"}}, "run_times": ["a search for a fragment's poses with the learned potential PET-MAD (95 atoms): 745 s on 16 vCPUs (AMD EPYC).", "a search for a step's saddles with the learned potential PET-MAD (95 atoms): 1,265 s on 16 vCPUs (AMD EPYC).", "rev-vdW-DF2 search for a saddle and its ends in our DFT code, with the learned potential PET-MAD choosing the steps, 2 runs (95 atoms): 462 to 699 s each on 16 vCPUs (AMD EPYC, Intel Xeon).", "rev-vdW-DF2 relaxation of a slab in our DFT code (84 atoms): 24 s on 16 vCPUs (AMD EPYC).", "rev-vdW-DF2 single point on a slab in our DFT code, with a search for lower electronic states, 3 runs (84 to 95 atoms): 22 to 347 s each on 16 vCPUs (AMD EPYC).", "r²SCAN+rVV10 single point on a slab in our DFT code, with a search for lower electronic states, 2 runs (84 to 95 atoms): 122 to 130 s each on 16 vCPUs (AMD EPYC).", "optB88-vdW single point on a slab in our DFT code, with a search for lower electronic states, 2 runs (84 to 95 atoms): 37 to 68 s each on 16 vCPUs (AMD EPYC).", "RPBE single point on a slab in our DFT code, with a search for lower electronic states, 2 runs (84 to 95 atoms): 27 to 69 s each on 16 vCPUs (AMD EPYC, Intel Xeon).", "searches for saddles and their ends with a learned potential, and not DFT (95 atoms): 10 s on one shared H100.", "rev-vdW-DF2 force constants of an adsorbate by finite differences in our DFT code, 2 runs (95 atoms): 597 to 664 s each on 16 vCPUs (AMD EPYC)."]}